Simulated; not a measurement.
{"formula": "C20H14ClFeNO2", "space_group": "P-1", "property": "relaxed structure and formation energy", "method": {"name": "r²SCAN+rVV10", "program": "dft", "known_error": "On molecular and organic crystals with hydrogen in our tests, none with a Hubbard U, it put 14 formation energies 0.1 eV per atom below their measured enthalpies, and made volumes 5% too small, on average. Its competing phases and elements may have used any of our builds. Put on one zero, their energies agreed within 0.13 meV per atom in nine of ten, but about one magnetic run in fifty ended in another state."}, "notes": ["The hull is built from a list of measured and predicted phases of these elements, in the same method. Most of those were relaxed by a learned potential and then loosely by DFT, which in a few left the potential's cell as it was.", "In our tests the cohesive energies of 22 transition metals missed by 0.4 eV per atom on average, and a compound carries its elements' errors in proportion.", "The formation energy leaves out zero-point energy, which matters with so much hydrogen.", "The cohesive energy is relative to free atoms, and not to free molecules.", "An organic compound can lie far above the hull and still keep, since its bonds change only over high barriers.", "The groups are judged by their atoms' distances, and leave out bonds to metals.", "A label such as H1 counts that element's sites, in the structure's order.", "Our list of phases has no other structure of this formula, so none was compared."], "caution": "Some of these results are doubtful; see the notes after them.", "values": {"formation_energy_eV_per_atom": -0.063, "energy_above_hull_meV_per_atom": 272, "cohesive_energy_eV_per_atom": 5.28, "band_gap_eV": 1.42, "gap_is_direct": false, "least_direct_gap_eV": 1.47, "density_g_per_cm3": 1.69, "volume_Å3_per_atom": 9.85, "magnetic_order": "none", "covalent_groups_of_non_metals_per_formula_unit": {"C15H9ClNO2": 1, "C5H5": 1}, "dimensions_of_bonding": 0, "is_polar": false, "nearest_neighbours_Å": {"H–C": 1.08, "C–O": 1.21, "C–C": 1.35, "N–C": 1.4, "C–Cl": 1.74, "Fe–C": 2.02}, "neighbours": {"N": "3 C (1 at 1.40 and 2 at 1.41 Å)", "H1, H2, H3, H4, H5, H6, H7, H8, H9, H10, H11, H12, H13 and H14": "1 C at 1.08 Å", "Fe": "10 C at 2.02 to 2.05 Å", "C1": "2 C at 1.39 Å (122° apart) and 1 Cl at 1.74 Å", "C2, C7, C8, C10, C13, C14, C15, C18 and C20": "1 H at 1.08 Å, 2 C at 1.42 to 1.44 Å (C–C–C 108°) and 1 Fe at 2.02 to 2.04 Å", "C3, C6, C9, C11 and C12": "1 H at 1.08 Å and 2 C at 1.35 to 1.46 Å (C–C–C 110 to 120°)", "C4 and C17": "1 O at 1.21 to 1.22 Å, 1 N at 1.40 to 1.41 Å and 1 C at 1.46 to 1.50 Å", "C5": "2 C at 1.39 Å and 1 N at 1.41 Å", "C16": "3 C (1 at 1.43 and 2 at 1.44 Å) and 1 Fe at 2.05 Å", "C19": "3 C (1 at 1.35, 1 at 1.43 and 1 at 1.50 Å)", "O1 and O2": "1 C at 1.21 to 1.22 Å", "Cl": "1 C at 1.74 Å"}, "lowest_mixture_of_other_formulas": [{"formula": "C", "share_of_atoms": 0.457}, {"formula": "CH4", "space_group": "I-43m", "share_of_atoms": 0.278, "formation_energy_eV_per_atom": -0.258, "structure_is_from": "the Materials Project"}, {"formula": "NH4Cl", "space_group": "P-43m", "share_of_atoms": 0.154, "formation_energy_eV_per_atom": -0.706, "structure_is_from": "the Materials Project"}, {"formula": "Fe3O4", "space_group": "Fd-3m", "share_of_atoms": 0.06, "formation_energy_eV_per_atom": -1.677, "structure_is_from": "the Materials Project"}, {"formula": "H2O", "space_group": "R-3", "share_of_atoms": 0.051, "formation_energy_eV_per_atom": -1.067, "structure_is_from": "the Materials Project"}], "energy_above_that_mixture_meV_per_atom": 272}, "structure": {"cell": {"a": 6.036, "b": 10.41, "c": 12.904, "alpha": 73.72, "beta": 83.47, "gamma": 82.16}, "sites": [["N", "2i", 0.1884, 0.0222, 0.2494], ["H", "2i", 0.0577, 0.6096, 0.7398], ["H", "2i", 0.111, 0.6559, 0.1012], ["H", "2i", 0.1199, 0.3471, 0.0644], ["H", "2i", 0.1614, 0.2177, 0.7684], ["H", "2i", 0.2141, 0.9715, 0.6449], ["H", "2i", 0.1639, 0.9336, 0.0219], ["H", "2i", 0.2433, 0.6409, 0.9103], ["H", "2i", 0.2462, 0.5707, 0.2671], ["H", "2i", 0.3414, 0.8464, 0.507], ["H", "2i", 0.3042, 0.2969, 0.4553], ["H", "2i", 0.3315, 0.4737, 0.0918], ["H", "2i", 0.3736, 0.4793, 0.6289], ["H", "2i", 0.4308, 0.1746, 0.3153], ["H", "2i", 0.4664, 0.7821, 0.9602], ["Fe", "2i", 0.3415, 0.3941, 0.855], ["C", "2i", 0.0254, 0.7678, 0.5197], ["C", "2i", 0.0599, 0.301, 0.9115], ["C", "2i", 0.1025, 0.9111, 0.6241], ["C", "2i", 0.068, 0.0257, 0.1607], ["C", "2i", 0.1157, 0.094, 0.3273], ["C", "2i", 0.1742, 0.8411, 0.5473], ["C", "2i", 0.1826, 0.3027, 0.9991], ["C", "2i", 0.2014, 0.2334, 0.8429], ["C", "2i", 0.1924, 0.238, 0.4328], ["C", "2i", 0.2293, 0.5773, 0.7595], ["C", "2i", 0.2089, 0.9439, 0.0977], ["C", "2i", 0.2628, 0.1691, 0.3549], ["C", "2i", 0.3266, 0.5927, 0.8503], ["C", "2i", 0.4011, 0.2356, 0.986], ["C", "2i", 0.3966, 0.5088, 0.7006], ["C", "2i", 0.4127, 0.1891, 0.8901], ["C", "2i", 0.3904, 0.9389, 0.2471], ["C", "2i", 0.4027, 0.5177, 0.2446], ["C", "2i", 0.3988, 0.8907, 0.147], ["C", "2i", 0.4463, 0.4665, 0.152], ["O", "2i", 0.1156, 0.9121, 0.8566], ["O", "2i", 0.4734, 0.0877, 0.686], ["Cl", "2i", 0.1156, 0.6796, 0.4234]], "relaxed_in": "r²SCAN+rVV10", "before_relaxation": {"source": "a measured one from the Crystallography Open Database", "space_group": "P-1", "cell": {"a": 6.063, "b": 10.438, "c": 13.239, "alpha": 75.77, "beta": 83.37, "gamma": 82.18}, "sites": [["N", "2i", 0.2069, 0.0231, 0.2411], ["H", "2i", 0.078, 0.5923, 0.7192], ["H", "2i", 0.1015, 0.6514, 0.0992], ["H", "2i", 0.1224, 0.3771, 0.0421], ["H", "2i", 0.1407, 0.2083, 0.7914], ["H", "2i", 0.1799, 0.9662, 0.6498], ["H", "2i", 0.1992, 0.9312, 0.0272], ["H", "2i", 0.239, 0.6549, 0.8656], ["H", "2i", 0.2738, 0.5751, 0.2711], ["H", "2i", 0.2999, 0.8521, 0.5192], ["H", "2i", 0.3085, 0.2799, 0.4503], ["H", "2i", 0.3621, 0.4509, 0.128], ["H", "2i", 0.3767, 0.4493, 0.6346], ["H", "2i", 0.4229, 0.1717, 0.3159], ["H", "2i", 0.4935, 0.7494, 0.9777], ["Fe", "2i", 0.3284, 0.399, 0.8456], ["C", "2i", 0.0053, 0.7772, 0.5222], ["C", "2i", 0.0486, 0.312, 0.9113], ["C", "2i", 0.0818, 0.915, 0.6298], ["C", "2i", 0.0921, 0.0279, 0.1542], ["C", "2i", 0.1323, 0.0927, 0.3209], ["C", "2i", 0.1522, 0.8488, 0.5521], ["C", "2i", 0.1734, 0.3279, 0.9907], ["C", "2i", 0.1831, 0.2331, 0.8502], ["C", "2i", 0.2091, 0.2304, 0.4292], ["C", "2i", 0.2261, 0.5665, 0.7391], ["C", "2i", 0.2331, 0.9443, 0.092], ["C", "2i", 0.2769, 0.1659, 0.3503], ["C", "2i", 0.315, 0.6015, 0.8209], ["C", "2i", 0.388, 0.2571, 0.9796], ["C", "2i", 0.3925, 0.4868, 0.6915], ["C", "2i", 0.3957, 0.1971, 0.8932], ["C", "2i", 0.4055, 0.9368, 0.239], ["C", "2i", 0.4132, 0.5271, 0.2556], ["C", "2i", 0.4169, 0.8894, 0.1407], ["C", "2i", 0.4627, 0.4572, 0.176], ["O", "2i", 0.0894, 0.9088, 0.8632], ["O", "2i", 0.4639, 0.0905, 0.694], ["Cl", "2i", 0.0918, 0.6937, 0.4242]]}}, "measured": ["Measured at 150 K: a = 6.063 Å, b = 10.438 Å, c = 13.239 Å, α = 75.77°, β = 83.37° and γ = 82.18° (Mathur et al., Dalton transactions, 2012; COD 7018394). The relaxed volume is 4.1% smaller. In the measured cell, the relaxed fractional coordinates put the farthest atom 0.58 Å from its measured place."], "notes_on_the_results": {"notes": ["DFT reaches this structure both by itself and after a learned potential has taken the relaxation's first steps. No distortion of lower symmetry was looked for, except any that an order of spins or orbitals brings, so the crystal may be unstable against one.", "The strongest bonds, judged by their lengths, form separate FeC₂₀O₂NH₁₄Cl groups, and the shortest contact between those is H–H at 2.08 Å. Between atoms other than H it is C–O at 3.12 Å.", "The formation energy is relative to N₂ molecules, H₂ molecules, ferromagnetic bcc Fe, graphite, O₂ molecules and Cl₂ molecules.", "No moments survive from a start with parallel spins.", "The band gap is indirect, from the zone-boundary point k = (0, 0, 0.5) to the zone-boundary point k = (0.5, 0.5, 0.5). The least direct gap lies at the zone-boundary point k = (0.5, 0.5, 0.5). Here k is in the reciprocal axes of the conventional cell.", "In our tests on crystals of molecules, so narrow a gap in r²SCAN+rVV10 was typically 40 to 50% narrower than HSE06's."]}, "run_times": {"relaxation_and_ground_state": ["The learned potential PET-OMat, first guess at the structure, which DFT may not use (78 atoms): 90 s on 4 vCPUs (AMD EPYC).", "r²SCAN+rVV10 single point, 2 runs (78 atoms, spin-polarised): 10 s (16 k-points) and 31 s (12 k-points) on 16 vCPUs.", "r²SCAN+rVV10 relaxation, 4 runs (78 atoms): from 17 s (16 k-points, 2 steps) to 70 s (12 k-points, 17 steps) on 16 vCPUs, summing to 2.5 min.", "r²SCAN+rVV10 single point with band energies, 2 runs (78 atoms, 16 k-points): 28 s (bands at 38 k-points) and 37 s (bands at 60 k-points) on 16 vCPUs (Intel Xeon).", "Together these used 74 vCPU-minutes."]}}